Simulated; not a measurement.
{"formula": "Au4In3Sn3", "space_group": "P3m1", "property": "plasma frequency and Fermi velocity", "method": {"name": "r²SCAN", "program": "The DFT code and BoltzTraP2 26.3.1", "known_error": "In our tests on 28 metals, its plasma frequencies missed the measured ones by 13% in the median and were mostly too high, most of all in the magnets Fe and FeSn, at 1.7 and 2.6 times the measured."}, "notes": ["BoltzTraP2 interpolated the bands from 1974 irreducible k-points. The sums over the Fermi surface are at 300 K, without spin–orbit coupling. The plasma frequency is Drude's, unscreened. All electrons are taken to have one mean free path λ, which isn't calculated. Correlations that make electrons heavier are left out."], "values": {"plasma_frequency_eV": 5.47, "rms_fermi_velocity_1e5_m_per_s": 8.96, "resistivity_times_mean_free_path_1e-16_ohm_m2": 15.7, "lowest_plasma_frequency_eV": 4.3, "highest_plasma_frequency_eV": 5.98, "resistivity_times_mean_free_path_along_best_axis_1e-16_ohm_m2": 13.1, "resistivity_times_mean_free_path_along_worst_axis_1e-16_ohm_m2": 25.7}, "structure": {"cell": {"a": 4.526, "c": 13.309}, "sites": [["Au", "1a", 0, 0, 0], ["Au", "1a", 0, 0, 0.2146], ["Au", "1b", "1/3", "2/3", 0.5003], ["Au", "1b", "1/3", "2/3", 0.7129], ["In", "1a", 0, 0, 0.43], ["In", "1a", 0, 0, 0.7864], ["In", "1b", "1/3", "2/3", 0.9256], ["Sn", "1b", "1/3", "2/3", 0.2875], ["Sn", "1c", "2/3", "1/3", 0.0989], ["Sn", "1c", "2/3", "1/3", 0.6087]], "relaxed_in": "r²SCAN", "starting_structure": "a calculated one from the Alexandria database"}, "ground_state": {"method": "r²SCAN", "program": "dft", "energy_above_hull_meV_per_atom": 10, "magnetic_order": "none"}, "notes_on_the_results": {"notes": ["The plasma frequency is 5.98 eV in the ab plane and 4.30 along c, with a root mean square of 5.47. On their own k-mesh, these sums have 0.34 states per eV and atom at the Fermi level.", "The resistivity times λ is 13.1 × 10⁻¹⁶ Ω m² in the ab plane and 25.7 along c, with a harmonic mean of 15.7."]}, "run_times": {"this_property": ["r²SCAN single point with band energies (10 atoms, 225 k-points, bands at 50 k-points): 33 s on 4 vCPUs (AMD EPYC).", "r²SCAN single point with band energies, 9 runs (10 atoms, 225 k-points): from 15 s (bands at 100 k-points) to 71 s (bands at 987 k-points) on 16 vCPUs (AMD EPYC), summing to 6.5 min.", "BoltzTraP2, band interpolation and Boltzmann transport, 5 runs (10 atoms, 9 bands): from 10 s (50 irreducible k-points) to 45 s (1,974 irreducible k-points) on 4 vCPUs (AMD EPYC), summing to 97 s.", "Together these used 1.9 vCPU-hours."]}}